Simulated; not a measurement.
{"formula": "Ca2RuPt3Si4", "space_group": "P-4m2", "property": "optical response and colour of a metal", "method": {"name": "r²SCAN", "program": "dft", "known_error": "In our tests on 21 metals, its reflectance near 633 nm missed the measured one by 4 percentage points in the median, but by 19 to 28 in copper, TiN and AuAl₂, and in an earlier test by 38 in VN."}, "notes": ["The spectrum is that of independent particles, without local fields or spin–orbit coupling. The free electrons' damping isn't calculated, but taken as 0.1 eV. The transitions between bands are smeared by 0.1 eV, and their lifetimes, which would smooth peaks and dips, are left out.", "A reflectance is a flat surface's at normal incidence, and the colour is that of its mirror reflection in daylight. They and ε are means over polarisations. The film is free-standing and has that mean ε, and the sunlight is AM1.5G. The sphere is far smaller than the wavelength, and a value for a range is a mean over photon energy.", "The lowest plasmon is taken as the first energy at which ε₁ rises through zero with an ε₂ under 2, or under 5 if that zero is sharp. The strongest peak of energy loss can lie far higher. Over 8 eV ε₁ often grazes zero, so the plasmon can be many eV wide, and another zero could have counted. Its energy hasn't been tested against measurement."], "structure": {"cell": {"a": 4.132, "c": 10.014}, "sites": [["Ca", "2g", 0, 0.5, 0.2512], ["Ru", "1a", 0, 0, 0], ["Pt", "1b", 0.5, 0.5, 0], ["Pt", "2g", 0, 0.5, 0.6286], ["Si", "1c", 0.5, 0.5, 0.5], ["Si", "1d", 0, 0, 0.5], ["Si", "2g", 0, 0.5, 0.8741]], "relaxed_in": "r²SCAN", "starting_structure": "a calculated one from the Alexandria database"}, "values": {"unscreened_plasma_energy_of_free_electrons_eV": 4.19, "least_unscreened_plasma_energy_over_polarisations_eV": 3.08, "polarisation_of_plasmon_and_onset": "across c", "lowest_plasmon_eV": 18.06, "interband_onset_eV": null, "reflectance_percent": {"450 nm": 52, "550 nm": 59, "633 nm": 58, "650 nm": 58}, "permittivity_at_633_nm": {"ε1": -3.8, "ε2": 20}, "interband_ε2": {"0.5 eV": 32, "0.75 eV": 41, "1 eV": 33, "1.25 eV": 28, "1.5 eV": 26, "2 eV": 20, "3 eV": 8.6, "5 eV": 6.6}, "plasmonic_quality_−ε1/ε2_at_633_nm": 0.19, "colour_CIELAB": {"L*": 81, "a*": -1, "b*": 5, "C*": 6}, "sunlight_absorbed_by_an_opaque_piece_percent": 41, "daylight_through_a_10_nm_film_percent": 26, "width_of_hyperbolic_range_eV": 0.0, "absorption_of_a_small_sphere_in_water_um2_per_um3": {"400 to 700 nm": 21, "700 to 1350 nm": 5.4}, "mean_interband_ε2_from_800_to_2500_nm": 33}, "ground_state": {"method": "r²SCAN", "program": "dft", "energy_above_hull_meV_per_atom": 0, "magnetic_order": "none"}, "notes_on_the_results": {"notes": ["The free electrons' plasma energy is 4.19 eV (4.6 across c and 3.1 along c). The plasmon is given for light polarised across c, where the crystal conducts best. That polarisation's ε₁ first rises through zero at 1.54 eV, but with an ε₂ of 19 that is too damped to count as a plasmon. The lowest zero that is sharp, or has little loss, is the plasmon at 18.06 eV.", "Up to 8 eV, the mean ε₂ of the transitions between bands has local peaks of 42 at 0.7 eV and 7.1 at 5.2 eV. For light polarised across c, the ε₂ of the transitions between bands is already over 1 at 0.3 eV, the lowest energy that is looked at, so no onset is given. A clear window, in which it stays under 1 just above the plasmon, is looked for only where the plasmon lies under 5 eV.", "At 633 nm, depending on the polarisation, it reflects 55% across c and 64% along c, a contrast of 10 points by the unrounded values.", "Between 0.5 and 5 eV, a small sphere of it in water absorbs with its most prominent peak at 3.88 eV, where its cross-section for each volume is 51 μm² per μm³ and ε is −0.62 + 5.7i for the polarisation that absorbs most. The sphere's plasmon needs ε₁ near −3.5 and a small ε₂.", "From 0.41 eV to 1.41 eV, ε₁ is negative for one polarisation and positive for another, and that is the widest of several such stretches. But to count as hyperbolic it has to be larger in size than ε₂ in both, and no such range is 0.05 eV wide. Within that stretch it comes nearest at 0.53 eV, where ε is −37 + 51i across c and 25 + 35i along c."]}, "run_times": {"this_property": ["r²SCAN single point with independent-particle optics (10 atoms, 384 k-points, 81 empty bands): 26 min on 4 vCPUs (AMD EPYC)."]}}